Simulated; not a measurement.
{"material": "W(110) on PdCoO₂(01−12) (delafossite structure)", "family": "metal films on ceramics with which they would react", "design": {"metal": "W(110)", "substrate": "PdCoO2(01-12)"}, "interface": "W(110) on PdCoO₂(01−12) (delafossite structure)", "metal_structure": "bcc", "model": "A clean film on a clean face, at 0 K. It is strained to a common cell with at least six of its atoms to a layer, and never to a smaller one or a multiple of that, even where the two lattices match, so it usually meets the face at many different sites. The work of adhesion is the work to part them, or twice the metal's surface energy if that is less. The contact angle follows from it by the Young–Dupré equation.", "method": "r²SCAN+rVV10 with PAW at 450 eV, in the DFT code. The learned potential PET-MAD searched for the face's reconstruction and the film's placing, and DFT relaxed the lowest that it found, with the ceramic's lower half held and the film's outer layers rigid. There is no dipole correction. Each material's crystal and surface energy, and an insulator's band edges, were calculated once beforehand, and aren't among this design's timed runs.", "check_against_measurements": {"summary": "This method failed its check. On 45 pairs that would react, changes in the work of adhesion were 1.3 J/m² from those of liquid drops, mostly read at second hand, where 0.45 was allowed and predicting none gives 0.94. Under half of the large changes had the right sign. The drops' works were divided by 0.78, for temperature. A real drop lies on the products of its reaction, while this film lies on the unreacted crystal. The angle was not scored, and the height and any barrier are unchecked.", "properties": {}}, "known_limit": "There is no Hubbard U, and no spin unless the metal is a magnet, so the oxide's metal ions at the cut face may be poorly described.", "work_of_adhesion_J_per_m2": 3.75, "work_to_part_J_per_m2": 3.75, "work_to_part_before_sides_relax_J_per_m2": 4.22, "work_to_part_by_PET_MAD_J_per_m2": 3.15, "given_back_as_sides_relax_J_per_m2": {"film": 0.08, "ceramic": 0.39}, "contact_angle_degrees": 92, "metal_surface_energy_J_per_m2": 3.91, "ceramic_surface_energy_mean_of_both_faces_J_per_m2": 1.72, "first_layer_above_highest_ceramic_atom_angstrom": 1.68, "first_layer_to_nearest_ceramic_atom": {"W–O": {"least_angstrom": 1.97, "mean_angstrom": 2.56, "film_atoms": 10, "film_atoms_near_the_least": 5, "near_means_within_angstrom": 0.35}, "W–Co": {"least_angstrom": 2.6, "mean_angstrom": 3.01, "film_atoms": 10, "film_atoms_near_the_least": 5, "near_means_within_angstrom": 0.35}, "W–Pd": {"least_angstrom": 2.69, "mean_angstrom": 3.06, "film_atoms": 10, "film_atoms_near_the_least": 6, "near_means_within_angstrom": 0.35}}, "in_the_top_angstrom_of_a_cell_of_the_bare_face": "2 O, 1 Co and 1 Pd", "area_angstrom2": 69.0, "film_principal_strains": [-0.0019, -0.0224], "angle_as_laid_between_film_shortest_in_plane_bond_and_face_shortest_repeat_degrees": 43.0, "k_mesh": [4, 3, 1], "crystals": ["PdCoO₂ is indexed in R-3m, with a = 2.814 Å, c = 17.721 Å, as DFT relaxed it. It started from the Materials Project's entry mp-18919, which PET-MAD relaxed first."], "structure_relaxed_by_PET_MAD": {"cell_angstrom": [[2.814, 6.126, 0.0], [-8.441, 6.126, 0.0], [0.0, 0.0, 27.737]], "elements": ["O", "O", "O", "O", "Co", "Co", "Co", "Co", "Pd", "Pd", "Pd", "Pd", "O", "O", "O", "O", "O", "O", "O", "O", "Co", "Co", "Co", "Co", "Pd", "Pd", "Pd", "Pd", "O", "O", "O", "O", "O", "O", "O", "O", "Co", "Co", "Co", "Co", "Pd", "Pd", "Pd", "Pd", "O", "O", "O", "O", "O", "O", "O", "O", "Co", "Co", "Co", "Co", "Pd", "Pd", "Pd", "Pd", "O", "O", "O", "O", "W", "W", "W", "W", "W", "W", "W", "W", "W", "W", "W", "W", "W", "W", "W", "W", "W", "W", "W", "W", "W", "W", "W", "W", "W", "W", "W", "W", "W", "W", "W", "W", "W", "W", "W", "W", "W", "W", "W", "W"], "positions_angstrom": [[-5.628, 9.313, 5.5], [-2.814, 9.313, 5.5], [-0.0, 3.186, 5.5], [-2.814, 3.186, 5.5], [-4.221, 10.366, 6.032], [-4.221, 4.24, 6.032], [1.406, 4.24, 6.032], [-1.407, 4.24, 6.032], [-5.628, 7.431, 6.061], [-2.814, 7.431, 6.061], [-0.001, 1.305, 6.061], [-0.001, 7.431, 6.061], [-5.628, 11.585, 6.496], [-5.628, 5.458, 6.496], [-0.0, 5.458, 6.496], [-2.814, 5.458, 6.496], [-4.221, 9.984, 7.834], [-4.221, 3.857, 7.834], [1.407, 3.857, 7.834], [-1.407, 3.857, 7.834], [-5.628, 11.128, 8.335], [-5.628, 5.002, 8.335], [-0.0, 5.002, 8.335], [-2.814, 5.002, 8.335], [-4.221, 8.062, 8.358], [-1.407, 8.062, 8.358], [-7.035, 8.062, 8.358], [-1.407, 1.936, 8.358], [-4.221, 6.143, 8.875], [-1.407, 6.143, 8.875], [-7.034, 6.143, 8.875], [1.407, 6.143, 8.875], [-5.624, 10.652, 10.174], [-5.626, 4.532, 10.177], [-0.0, 4.517, 10.175], [-2.816, 4.526, 10.179], [-7.036, 5.666, 10.713], [-4.223, 5.674, 10.703], [1.407, 5.657, 10.712], [-1.409, 5.661, 10.711], [-5.627, 8.721, 10.695], [-2.8, 8.731, 10.703], [-0.002, 2.584, 10.713], [-2.81, 2.596, 10.72], [-5.635, 6.809, 11.241], [-2.812, 6.809, 11.213], [0.001, 0.668, 11.284], [0.002, 6.795, 11.246], [-7.02, 5.149, 12.534], [-4.211, 5.205, 12.547], [1.389, 5.127, 12.524], [-1.424, 5.173, 12.562], [-5.633, 6.242, 13.145], [-2.818, 6.309, 13.123], [-0.02, 0.029, 13.191], [-0.006, 6.24, 13.14], [-4.219, 9.363, 13.084], [-4.177, 3.301, 13.151], [1.423, 3.2, 13.069], [-1.359, 3.233, 13.123], [-4.254, 7.417, 13.601], [-1.396, 7.447, 13.539], [-7.114, 7.311, 13.834], [-1.401, 1.228, 13.645], [-4.22, 18.857, 15.489], [-6.118, 17.015, 15.521], [-8.114, 15.254, 15.579], [-7.257, 19.445, 15.469], [-9.229, 17.604, 15.522], [-8.407, 21.993, 15.544], [-10.266, 20.13, 15.492], [-12.366, 18.281, 15.515], [-11.472, 22.584, 15.488], [-4.95, 14.621, 15.529], [-5.469, 12.44, 17.755], [-4.622, 16.734, 17.744], [-6.587, 14.88, 17.735], [-5.75, 19.175, 17.754], [-7.712, 17.345, 17.739], [-9.687, 15.495, 17.743], [-8.847, 19.799, 17.739], [-10.807, 17.968, 17.739], [-9.97, 22.255, 17.746], [-11.941, 20.413, 17.728], [-4.197, 18.874, 20.001], [-6.166, 17.036, 20.001], [-8.136, 15.198, 20.001], [-7.292, 19.486, 20.001], [-9.261, 17.648, 20.001], [-8.417, 21.937, 20.001], [-10.387, 20.099, 20.001], [-12.356, 18.261, 20.001], [-11.512, 22.549, 20.001], [-5.041, 14.585, 20.001], [-5.463, 12.441, 22.237], [-4.619, 16.729, 22.237], [-6.588, 14.891, 22.237], [-5.744, 19.18, 22.237], [-7.714, 17.342, 22.237], [-9.683, 15.504, 22.237], [-8.839, 19.792, 22.237], [-10.809, 17.955, 22.237], [-9.965, 22.243, 22.237], [-11.934, 20.405, 22.237]]}, "structure_relaxed_by_DFT": {"cell_angstrom": [[2.814, 6.126, 0.0], [-8.441, 6.126, 0.0], [0.0, 0.0, 27.737]], "elements": ["O", "O", "O", "O", "Co", "Co", "Co", "Co", "Pd", "Pd", "Pd", "Pd", "O", "O", "O", "O", "O", "O", "O", "O", "Co", "Co", "Co", "Co", "Pd", "Pd", "Pd", "Pd", "O", "O", "O", "O", "O", "O", "O", "O", "Co", "Co", "Co", "Co", "Pd", "Pd", "Pd", "Pd", "O", "O", "O", "O", "O", "O", "O", "O", "Co", "Co", "Co", "Co", "Pd", "Pd", "Pd", "Pd", "O", "O", "O", "O", "W", "W", "W", "W", "W", "W", "W", "W", "W", "W", "W", "W", "W", "W", "W", "W", "W", "W", "W", "W", "W", "W", "W", "W", "W", "W", "W", "W", "W", "W", "W", "W", "W", "W", "W", "W", "W", "W", "W", "W"], "positions_angstrom": [[-5.628, 9.313, 5.5], [-2.814, 9.313, 5.5], [-0.0, 3.186, 5.5], [-2.814, 3.186, 5.5], [-4.221, 10.366, 6.032], [-4.221, 4.24, 6.032], [1.406, 4.24, 6.032], [-1.407, 4.24, 6.032], [-5.628, 7.431, 6.061], [-2.814, 7.431, 6.061], [-0.001, 1.305, 6.061], [-0.001, 7.431, 6.061], [-5.628, 11.585, 6.496], [-5.628, 5.458, 6.496], [-0.0, 5.458, 6.496], [-2.814, 5.458, 6.496], [-4.221, 9.984, 7.834], [-4.221, 3.857, 7.834], [1.407, 3.857, 7.834], [-1.407, 3.857, 7.834], [-5.628, 11.128, 8.335], [-5.628, 5.002, 8.335], [-0.0, 5.002, 8.335], [-2.814, 5.002, 8.335], [-4.221, 8.062, 8.358], [-1.407, 8.062, 8.358], [-7.035, 8.062, 8.358], [-1.407, 1.936, 8.358], [-4.221, 6.143, 8.875], [-1.407, 6.143, 8.875], [-7.034, 6.143, 8.875], [1.407, 6.143, 8.875], [-5.626, 10.64, 10.169], [-5.625, 4.523, 10.173], [0.0, 4.509, 10.169], [-2.813, 4.519, 10.172], [-7.035, 5.657, 10.702], [-4.217, 5.667, 10.698], [1.406, 5.651, 10.702], [-1.405, 5.658, 10.702], [-5.632, 8.706, 10.676], [-2.808, 8.721, 10.686], [-0.001, 2.572, 10.686], [-2.807, 2.587, 10.692], [-5.637, 6.8, 11.227], [-2.81, 6.803, 11.195], [0.001, 0.661, 11.256], [0.006, 6.792, 11.226], [-7.018, 5.14, 12.52], [-4.198, 5.194, 12.542], [1.386, 5.119, 12.511], [-1.416, 5.168, 12.55], [-5.622, 6.237, 13.115], [-2.809, 6.319, 13.113], [-0.015, 0.04, 13.146], [-0.002, 6.252, 13.118], [-4.219, 9.354, 13.026], [-4.179, 3.29, 13.067], [1.428, 3.183, 13.023], [-1.362, 3.23, 13.06], [-4.259, 7.435, 13.535], [-1.388, 7.465, 13.496], [-7.106, 7.325, 13.762], [-1.392, 1.248, 13.593], [-4.218, 18.844, 15.427], [-6.124, 17.011, 15.423], [-8.122, 15.241, 15.492], [-7.264, 19.444, 15.433], [-9.222, 17.605, 15.442], [-8.405, 21.996, 15.449], [-10.276, 20.133, 15.44], [-12.37, 18.29, 15.452], [-11.467, 22.594, 15.395], [-4.982, 14.635, 15.478], [-5.46, 12.435, 17.69], [-4.615, 16.728, 17.662], [-6.589, 14.874, 17.676], [-5.749, 19.165, 17.691], [-7.708, 17.33, 17.668], [-9.691, 15.487, 17.682], [-8.847, 19.792, 17.672], [-10.801, 17.953, 17.668], [-9.97, 22.252, 17.675], [-11.936, 20.409, 17.669], [-4.192, 18.865, 19.937], [-6.162, 17.028, 19.937], [-8.131, 15.19, 19.937], [-7.287, 19.478, 19.937], [-9.257, 17.64, 19.937], [-8.413, 21.928, 19.937], [-10.382, 20.091, 19.937], [-12.352, 18.253, 19.937], [-11.508, 22.541, 19.937], [-5.036, 14.577, 19.937], [-5.458, 12.433, 22.172], [-4.614, 16.721, 22.172], [-6.584, 14.883, 22.172], [-5.74, 19.172, 22.172], [-7.709, 17.334, 22.172], [-9.679, 15.496, 22.172], [-8.835, 19.784, 22.172], [-10.804, 17.946, 22.172], [-9.96, 22.235, 22.172], [-11.93, 20.397, 22.172]]}, "notes_on_the_results": {"warnings": ["The ceramic's top, from which the height is taken, is at its highest O, and 0.21 Å above the bare face's. Of the atoms in its outer 1 Å, 1 of 4 O has risen by 0.21 Å and 4 of 4 Co have risen by 0.10 to 0.13 Å. The rest have kept their heights within 0.1 Å.", "The ceramic itself would cleave for less than the work of adhesion, at 3.44 J/m².", "By PET-MAD's energies of known phases, these two would react, by 0.35 eV an atom. This is their contact before any new phase has grown."]}, "run_times": ["search of a film's placings with PET-MAD (104 atoms): 42 s on 16 vCPUs (Intel Xeon).", "r²SCAN+rVV10 relaxation of a slab, 5 runs (40 to 104 atoms): 89 to 448 s each on 16 vCPUs (Intel Xeon)."]}